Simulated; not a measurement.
{"formula": "CoNi2RhIr", "space_group": "P2_1/m", "property": "plasma frequency and Fermi velocity", "method": {"name": "r²SCAN", "program": "The DFT code and BoltzTraP2 26.3.1", "known_error": "In our tests on 28 metals, its plasma frequencies missed the measured ones by 13% in the median and were mostly too high, most of all in the magnets Fe and FeSn, at 1.7 and 2.6 times the measured."}, "notes": ["BoltzTraP2 interpolated the bands from 9258 irreducible k-points. The sums over the Fermi surface are at 300 K, without spin–orbit coupling. The plasma frequency is Drude's, unscreened. All electrons are taken to have one mean free path λ, which isn't calculated. Correlations that make electrons heavier are left out.", "These are the figures of the magnetic order that is given, and can change much with that order.", "The remaining notes are on the crystal's structure and ground state.", "r²SCAN puts the magnetic metals Cr, Fe and Co too low in energy beside many of their compounds, so one that has been made can seem unstable, most of all where that element is among its competing phases.", "r²SCAN can give a metal moments that are too large, or that the real one lacks, and can choose the wrong order."], "values": {"plasma_frequency_eV": 3.79, "rms_fermi_velocity_1e5_m_per_s": 2.51, "resistivity_times_mean_free_path_1e-16_ohm_m2": 10.2, "lowest_plasma_frequency_eV": 3.5, "highest_plasma_frequency_eV": 3.93, "resistivity_times_mean_free_path_along_best_axis_1e-16_ohm_m2": 9.34, "resistivity_times_mean_free_path_along_worst_axis_1e-16_ohm_m2": 11.6, "spin_polarisation_of_current_percent": -23}, "structure": {"cell": {"a": 5.598, "b": 3.721, "c": 5.859, "beta": 91.38}, "sites": [["Co", "2e", 0.1396, 0.25, 0.0449], ["Ni", "2e", 0.7606, 0.25, 0.2502], ["Ni", "2e", 0.9567, 0.25, 0.6551], ["Rh", "2e", 0.338, 0.25, 0.4501], ["Ir", "2e", 0.553, 0.25, 0.8521]], "relaxed_in": "r²SCAN", "starting_structure": "a calculated one from the Alexandria database"}, "ground_state": {"method": "r²SCAN", "program": "dft", "energy_above_hull_meV_per_atom": 43, "magnetic_order": "ferromagnetic"}, "notes_on_the_results": {"notes": ["The plasma frequency is 3.93 eV at 4° from the normal to the bc plane, 3.92 along b and 3.50 at 4° from c, with a root mean square of 3.79.", "The resistivity times λ is 9.34 × 10⁻¹⁶ Ω m² along b, 9.89 at 11° from the normal to the bc plane and 11.6 at 11° from c, with a harmonic mean of 10.2.", "The mean plasma frequency is 2.35 eV for the majority spin and 2.97 eV for the minority spin, which add in squares. In these sums the two spins have 0.35 and 0.72 states per eV and atom, with root-mean-square velocities of 2.72 and 2.40 × 10⁵ m/s. With one relaxation time, the current's spin polarisation is 23%, in favour of the minority spin."]}, "run_times": {"this_property": ["r²SCAN single point with band energies, 45 runs (10 atoms, 720 k-points, spin-polarised): from 23 s to 1.8 min (both of those: bands at 370 k-points) on 16 vCPUs, summing to 37 min.", "BoltzTraP2, band interpolation and Boltzmann transport, 3 runs (10 atoms, 21 bands): from 10 s (174 irreducible k-points) to 23 s (1,197 irreducible k-points) on 4 vCPUs (AMD EPYC), summing to 45 s.", "BoltzTraP2, band interpolation and Boltzmann transport, 2 runs (10 atoms, 21 bands): 36 s (3,325 irreducible k-points) and 4.2 min (9,258 irreducible k-points) on 32 vCPUs.", "Together these used 12 vCPU-hours."]}}